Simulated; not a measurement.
{"formula": "La3ScSe6", "space_group": "Cmc2_1", "property": "electric field gradients and quadrupole couplings", "method": {"name": "r²SCAN+rVV10", "program": "dft", "known_error": "In our tests on 74 crystals, 83 quadrupole couplings of various elements lay typically 10% from the measured ones, and within 25% four times in five, though small ones can be far off."}, "notes": ["The gradients are for atoms at rest. Vzz is the tensor's principal value of largest size. A coupling is the size of eQVzz/h, for the isotope's tabulated quadrupole moment Q (Stone, IAEA, INDC(NDS)-0833, 2021). A site's number counts its element's sites in the structure's order.", "The remaining notes are on the crystal's structure and ground state.", "The gap in r²SCAN+rVV10 is typically 20 to 30% too narrow, by our tests."], "caution": "Some of these results are doubtful; see the notes after them.", "values": {"sites": {"La1": {"Vzz_1e21_V_per_m2": -2.49, "asymmetry": 0.94, "isotope": "139La", "quadrupole_coupling_size_MHz": 12.4, "highest_NQR_line_MHz": 2.41}, "La2": {"Vzz_1e21_V_per_m2": -7.58, "asymmetry": 0.59, "isotope": "139La", "quadrupole_coupling_size_MHz": 37.7, "highest_NQR_line_MHz": 7.79}, "Sc": {"Vzz_1e21_V_per_m2": -2.57, "asymmetry": 0.33, "Vzz_axis": "towards a neighbouring Se", "isotope": "45Sc", "quadrupole_coupling_size_MHz": 13.7, "highest_NQR_line_MHz": 2.89}, "Se1": {"Vzz_1e21_V_per_m2": 1.75, "asymmetry": 0.75}, "Se2": {"Vzz_1e21_V_per_m2": -4.07, "asymmetry": 0.39}, "Se3": {"Vzz_1e21_V_per_m2": -1.55, "asymmetry": 0.55}, "Se4": {"Vzz_1e21_V_per_m2": 2.98, "asymmetry": 0.22}}}, "structure": {"cell": {"a": 11.612, "b": 14.408, "c": 7.164}, "sites": [["La", "4a", 0, 0.0997, 0], ["La", "8b", 0.1846, 0.3991, 0.0815], ["Sc", "4a", 0, 0.3041, 0.6164], ["Se", "4a", 0, 0.2773, 0.2605], ["Se", "4a", 0, 0.465, 0.7783], ["Se", "8b", 0.1626, 0.0273, 0.2901], ["Se", "8b", 0.1662, 0.2345, 0.7977]], "relaxed_in": "r²SCAN+rVV10", "starting_structure": "a calculated one from the Alexandria database"}, "ground_state": {"method": "r²SCAN+rVV10", "program": "dft", "energy_above_hull_meV_per_atom": 103, "magnetic_order": "none"}, "notes_on_the_results": {"notes": ["Where the asymmetry is near 1, Vzz's sign and axis say little.", "The remaining notes are on the crystal's structure and ground state.", "The crystal lies 103 meV per atom above another structure of this formula, one built by analogy with a form of Sm₃CrSe₆, in space group Pnnm."]}, "run_times": {"this_property": ["r²SCAN+rVV10 single point with electric field gradients (20 atoms, 64 k-points): 27 s on 16 vCPUs (Intel Xeon)."]}}